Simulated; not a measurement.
{"fragment": "Rh(CO)2", "formula": "RhC2O2", "face": "Rh(100)", "about": "Part of a network of reactions for the thermal atomic layer deposition of Rh on itself. The slab was cut from the crystal at rev-vdW-DF2's lattice (a = 3.811 Å), and is 7.6 Å thick, with its lowest 60% of atoms held. In rev-vdW-DF2 its surface energy is 14% above that of the lowest face that was tried, (111). In rev-vdW-DF2's tests of this slab with Cl, CO and an adatom, a finer k-mesh than the energies' moved an energy of adsorption by up to 0.01 eV (0.6%), a wider cell (where the site was the same) by 0.007 eV (0.4%), and more held layers by 0.02 eV (1.1%), where the percentages are of those energies' mean size.", "method": "Plane-wave PAW DFT. rev-vdW-DF2 made the structures and vibrations, from starts that learned potentials proposed, and r²SCAN+rVV10, optB88-vdW and RPBE are single points on those structures. optB88-vdW is close kin to rev-vdW-DF2, so their agreement shows little, and RPBE has no dispersion, so it binds large fragments too weakly. A star marks what is adsorbed. Each fragment is alone in its cell on a clean face, where a film that grows is crowded and rough. Energies are electronic, with no zero-point energy unless they say so. The slab is Rh80, with its lowest 48 atoms held, in a cell of 1.16 nm² by 25 Å, with a dipole correction. Its k-mesh is 2×2 shifted for structures and 3×3 for energies, which are extrapolated from a Gaussian smearing of 0.2 eV. Each energy had a search for lower electronic states. rev-vdW-DF2's also tested for a magnet, and the other methods have spin only where it found one. Free molecules and solids were relaxed in rev-vdW-DF2 too, in cells and meshes of their own, and each method has one cutoff for them and the slab. Atoms count as bonded within 1.22 times the sum of their covalent radii plus 0.1 Å, and hollows of different stacking aren't told apart. Wavenumbers are with the slab held still, so by the reduced mass the stretch of a bond to one of its atoms is too low, by up to about half where that atom is much the lighter.", "search": "The learned potential PET-MAD relaxed 112 starts, which were made by docking it at random sites. It then tried 96 changes to the lowest. Another learned potential relaxed 144 more starts. DFT relaxed 5 of the proposed structures.", "known_errors": ["Against 9 binding energies of H, O and small molecules on Ru, Rh and Ir, derived from measurements, the mean absolute error was 0.33 eV (29% of the mean size) in rev-vdW-DF2, 0.49 (43%) in r²SCAN+rVV10, 0.33 (29%) in optB88-vdW and 0.29 (25%) in RPBE. In rev-vdW-DF2, all of them were too strong. RPBE's error is mostly that of NH₃ and two alkanes, which it binds too weakly or not at all. In rev-vdW-DF2, 7 differences between them of over 0.2 eV (0.61 on average) were 25% off, and 100% had the right sign. So rev-vdW-DF2 missed our pass mark (0.2 eV and 25%, with differences under 50% off and 85% right in sign). Trends between faces are barely tested. No measured case had a halogen, a precursor or a large ligand, or was on Mo or a compound.", "In all 26 whole reactions that were checked against tabulated enthalpies (of metal halides, carbonyls and RuO₄), all four methods put the way from the gaseous precursor to the film too far uphill, by a mean 1.6 to 1.9 eV a molecule (47% to 57% of the mean size). Their spread doesn't show this error, and how it's shared among the steps is unknown.", "A random 75 early fragments were searched again, about three times as hard and from another seed. In rev-vdW-DF2 that found a state over 0.1 eV lower (3% of a mean formation energy) in 6 of them, by at most 0.8 eV. The larger ones among them had had about 50 to 65 starts on PET-MAD, where later ones have 112."], "first_starts_that_became_something_else_on_PET-MAD": {"Rh(CO)* + CO*": 3}, "formation_energy_eV": {"reaction": "Rh(solid) + 2 CH4(g) + 2 H2O(g) → Rh(CO)2* + 6 H2(g)", "rev-vdW-DF2": 2.07, "r²SCAN+rVV10": 2.31, "optB88-vdW": 1.88, "RPBE": 2.74, "range": "0.86 eV, 38% of their mean size (0.43 eV without RPBE)", "signs": "agree"}, "in_rev-vdW-DF2": {"bonded": "Rh to 4 Rh; C to 1 Rh (×2)", "bonds_to_the_slab_Å": {"Rh1–Rh(s)": [2.6, 2.6, 2.65, 2.65], "C2–Rh(s)": [1.98], "C4–Rh(s)": [1.98]}, "own_bonds_Å": {"Rh1–C2": 2.03, "C2–O3": 1.18, "Rh1–C4": 2.03, "C4–O5": 1.18}, "bader_charge_e": -0.33, "bader_charges_e": {"Rh1": 0.2, "C2": 0.8, "O3": -1.07, "C4": 0.8, "O5": -1.07}, "work_function_eV": {"clean": 5.37, "with_it": 5.67}, "d_band_centre_of_the_bonded_atoms_when_clean_eV": -1.69, "largest_move_of_a_slab_atom_Å": 0.19, "wavenumbers_cm-1": "35 37 88 93 151 197 208 292 353 378 400 401 457 1812 1836", "poses_and_their_eV_above_it_on_the_structures_mesh": [["Rh to 4 Rh; C to 1 Rh (×2)", 0.0], ["Rh to 4 Rh; C to 1 Rh; C to 2 Rh", 0.03], ["Rh to 4 Rh; C to 2 Rh; C to 4 Rh", 0.05]], "structure_Å": "Rh1 0.00 0.00 1.81; C2 -1.41 1.43 2.11; O3 -1.89 1.92 3.06; C4 1.43 -1.41 2.11; O5 1.92 -1.89 3.06; Rh(s) -1.34 -1.34 0.04; Rh(s) -1.45 1.45 0.13; Rh(s) 1.45 -1.45 0.13; Rh(s) 1.35 1.35 0.04"}, "run_times": ["a search for a fragment's poses with the learned potential PET-MAD (85 atoms): 654 s on 16 vCPUs (Intel Xeon).", "relaxations with a learned potential, and not DFT (85 atoms): 33 s on one shared H100.", "rev-vdW-DF2 relaxation of a slab, 6 runs (80 to 85 atoms): 67 to 287 s each on 16 vCPUs (AMD EPYC, Intel Xeon).", "rev-vdW-DF2 single point on a slab, with a search for lower electronic states, 4 runs (80 to 85 atoms): 36 to 514 s each on 16 vCPUs (AMD EPYC).", "r²SCAN+rVV10 single point on a slab, with a search for lower electronic states, 2 runs (80 to 85 atoms): 157 to 298 s each on 16 vCPUs (AMD EPYC).", "optB88-vdW single point on a slab, with a search for lower electronic states, 2 runs (80 to 85 atoms): 59 to 129 s each on 16 vCPUs (AMD EPYC, Intel Xeon).", "RPBE single point on a slab, with a search for lower electronic states, 2 runs (80 to 85 atoms): 92 to 153 s each on 16 vCPUs (AMD EPYC, Intel Xeon).", "rev-vdW-DF2 force constants of an adsorbate by finite differences in the DFT code (85 atoms): 662 s on 16 vCPUs (AMD EPYC)."]}